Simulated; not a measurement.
{"fragment": "Al(CH3CH(CH2)CH3)(dmap)", "formula": "AlC9H21NO", "abbreviations": {"CH3CH(CH2)CH3": "isobutyl, C4H9", "dmap": "1-dimethylamino-2-propoxide, C5H12NO"}, "face": "η₂-CuAl(001)", "about": "Part of a network of reactions for the thermal atomic layer deposition of CuAl on itself. The slab was cut from the crystal at rev-vdW-DF2's lattice (a = 12.064, b = 4.085, c = 6.914 Å), and is 11.3 Å thick, with its lowest 70% of atoms held and Al and Cu outermost. That cell is monoclinic, with β = 124.9°. In rev-vdW-DF2 it had the lowest surface energy of 43 endings of 6 low-index faces that aren't polar, each in its smallest cell, at chemical potentials midway between those of the film's equilibria with its two neighbouring solids. In rev-vdW-DF2's tests of this slab with Cl, CO and an adatom, a finer k-mesh than the energies' moved an energy of adsorption by up to 0.02 eV (1.6%), a wider cell (where the site was the same) by 0.01 eV (1.1%), and more held layers by 0.05 eV (3.6%), where the percentages are of those energies' mean size. The film is taken to be this form of the crystal, though it may grow in another, or be amorphous.", "method": "Plane-wave PAW DFT. rev-vdW-DF2 made the structures and vibrations, from starts that learned potentials proposed, and r²SCAN+rVV10, optB88-vdW and RPBE are single points on those structures. optB88-vdW is close kin to rev-vdW-DF2, so their agreement shows little, and RPBE has no dispersion, so it binds large fragments too weakly. A star marks what is adsorbed. Each fragment is alone in its cell on a clean face, where a film that grows is crowded and rough. Energies are electronic, with no zero-point energy unless they say so. The slab is Al72Cu66, with its lowest 96 atoms held, in a cell of 1.48 nm² by 30 Å, with a dipole correction. Its k-mesh is 2×2 shifted for structures and 3×3 shifted for energies, which are extrapolated from a Gaussian smearing of 0.2 eV. Each energy had a search for lower electronic states. rev-vdW-DF2's also tested for a magnet, and the other methods have spin only where it found one. Free molecules and solids were relaxed in rev-vdW-DF2 too, in cells and meshes of their own, and each method has one cutoff for them and the slab. Atoms count as bonded within 1.22 times the sum of their covalent radii plus 0.1 Å, and hollows of different stacking aren't told apart. Wavenumbers are with the slab held still, so by the reduced mass the stretch of a bond to one of its atoms is too low, by up to about half where that atom is much the lighter.", "search": "The learned potential PET-MAD relaxed 112 starts, which were made by docking it at random sites. It then tried 96 changes to the lowest. Another learned potential relaxed 144 more starts. DFT relaxed 4 of the proposed structures.", "known_errors": ["Against 9 binding energies of H, O and small molecules on Ru, Rh and Ir, derived from measurements, the mean absolute error was 0.33 eV (29% of the mean size) in rev-vdW-DF2, 0.49 (43%) in r²SCAN+rVV10, 0.33 (29%) in optB88-vdW and 0.29 (25%) in RPBE. In rev-vdW-DF2, all of them were too strong. RPBE's error is mostly that of NH₃ and two alkanes, which it binds too weakly or not at all. In rev-vdW-DF2, 7 differences between them of over 0.2 eV (0.61 on average) were 25% off, and 100% had the right sign. So rev-vdW-DF2 missed our pass mark (0.2 eV and 25%, with differences under 50% off and 85% right in sign). Trends between faces are barely tested. No measured case had a halogen, a precursor or a large ligand, or was on Mo or a compound.", "In all 26 whole reactions that were checked against tabulated enthalpies (of metal halides, carbonyls and RuO₄), all four methods put the way from the gaseous precursor to the film too far uphill, by a mean 1.6 to 1.9 eV a molecule (47% to 57% of the mean size). Their spread doesn't show this error, and how it's shared among the steps is unknown.", "A random 75 early fragments were searched again, about three times as hard and from another seed. In rev-vdW-DF2 that found a state over 0.1 eV lower (3% of a mean formation energy) in 6 of them, by at most 0.8 eV. The larger ones among them had had about 50 to 65 starts on PET-MAD, where later ones have 112."], "formation_energy_eV": {"reaction": "Al(solid) + 9 CH4(g) + H2O(g) + NH3(g) → Al(CH3CH(CH2)CH3)(dmap)* + 10 H2(g)", "rev-vdW-DF2": 3.8, "r²SCAN+rVV10": 4.53, "optB88-vdW": 3.32, "RPBE": 7.41, "range": "4.09 eV, 86% of their mean size (1.21 eV without RPBE)", "signs": "agree"}, "in_rev-vdW-DF2": {"bonded": "Al to 2 Al; O to 1 Al", "bonds_to_the_slab_Å": {"Al1–Al(s)": [2.56, 3.16], "O21–Al(s)": [1.9]}, "own_bonds_Å": {"Al1–C2": 2.0, "C2–C5": 1.54, "C5–C7": 1.53, "C5–C11": 1.53, "C15–C19": 1.52, "Al1–O21": 1.88, "C19–O21": 1.45, "C19–C22": 1.53, "Al1–N25": 2.11, "C22–N25": 1.49, "N25–C26": 1.48, "N25–C30": 1.48}, "bader_charge_e": -0.54, "bader_charges_e": {"Al1": 1.28, "C2": -0.66, "C5": 0.08, "C7": 0.01, "C11": 0.02, "C15": 0.01, "C19": 0.47, "O21": -1.43, "C22": 0.29, "N25": -1.11, "C26": 0.28, "C30": 0.3}, "work_function_eV": {"clean": 4.1, "with_it": 2.89}, "largest_move_of_a_slab_atom_Å": 0.37, "poses_and_their_eV_above_it_on_the_structures_mesh": [["Al to 2 Al; O to 1 Al", 0.0], ["Al to 1 Al and 1 Cu; O to 1 Al", 0.08]], "structure_Å": "Al1 0.00 0.00 2.31; C2 -0.67 -1.62 3.28; H3 -1.69 -1.80 2.88; H4 -0.82 -1.43 4.36; C5 0.17 -2.89 3.10; H6 0.30 -3.07 2.01; C7 1.58 -2.74 3.68; H8 2.12 -1.90 3.21; H9 1.53 -2.56 4.77; H10 2.18 -3.65 3.51; C11 -0.52 -4.14 3.67; H12 0.07 -5.05 3.49; H13 -0.67 -4.03 4.76; H14 -1.51 -4.28 3.20; C15 -3.17 2.28 3.35; H16 -3.76 2.59 2.47; H17 -3.54 1.30 3.69; H18 -3.32 3.02 4.14; C19 -1.70 2.19 2.99; H20 -1.35 3.16 2.58; O21 -1.44 1.17 1.99; C22 -0.88 1.82 4.23; H23 -0.82 2.67 4.93; H24 -1.38 0.98 4.75; N25 0.48 1.35 3.86; C26 1.31 2.48 3.39; H27 2.31 2.11 3.10; H28 0.87 2.95 2.50; H29 1.42 3.24 4.19; C30 1.15 0.72 5.02; H31 1.31 1.46 5.82; H32 2.13 0.33 4.70; H33 0.54 -0.11 5.39; Al(s) -2.02 1.18 0.18; Al(s) 1.53 0.17 0.26"}, "run_times": ["a search for a fragment's poses with the learned potential PET-MAD (171 atoms): 1,443 s on 16 vCPUs (Intel Xeon).", "relaxations with a learned potential, and not DFT (171 atoms): 34 s on one shared H100.", "rev-vdW-DF2 relaxation of a slab, 5 runs (138 to 171 atoms): 83 to 470 s each on 16 vCPUs (AMD EPYC, Intel Xeon).", "rev-vdW-DF2 single point on a slab, with a search for lower electronic states, 2 runs (138 atoms): 58 to 892 s each on 16 vCPUs (AMD EPYC, Intel Xeon).", "r²SCAN+rVV10 single point on a slab, with a search for lower electronic states, 2 runs (138 to 171 atoms): 311 to 1,256 s each on 16 vCPUs (AMD EPYC, Intel Xeon).", "optB88-vdW single point on a slab, with a search for lower electronic states, 2 runs (138 to 171 atoms): 198 to 238 s each on 16 vCPUs (Intel Xeon).", "RPBE single point on a slab, with a search for lower electronic states, 2 runs (138 to 171 atoms): 102 to 166 s each on 16 vCPUs (AMD EPYC, Intel Xeon).", "a run of the DFT code that needed more memory, 2 runs (171 atoms): 728 to 1,357 s each on 16 vCPUs (AMD EPYC, Intel Xeon).", "rev-vdW-DF2 single point on a slab, with a search for lower electronic states, 2 runs (171 atoms): 308 to 387 s each on 32 vCPUs (AMD EPYC).", "rev-vdW-DF2 force constants of an adsorbate by finite differences in the DFT code, 6 runs (171 atoms): 891 to 3,505 s each on 16 vCPUs (AMD EPYC, Intel Xeon)."]}